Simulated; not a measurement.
{"formula": "LaMg2Pt4Al", "space_group": "R-3m", "property": "optical response and colour of a metal", "method": {"name": "r²SCAN", "program": "dft", "known_error": "In our tests on 21 metals, its reflectance near 633 nm missed the measured one by 4 percentage points in the median, but by 19 to 28 in copper, TiN and AuAl₂, and in an earlier test by 38 in VN."}, "notes": ["The spectrum is that of independent particles, without local fields or spin–orbit coupling. The free electrons' damping isn't calculated, but taken as 0.1 eV. The transitions between bands are smeared by 0.1 eV, and their lifetimes, which would smooth peaks and dips, are left out.", "A reflectance is a flat surface's at normal incidence, and the colour is that of its mirror reflection in daylight. They and ε are means over polarisations. The film is free-standing and has that mean ε, and the sunlight is AM1.5G. The sphere is far smaller than the wavelength, and a value for a range is a mean over photon energy.", "r²SCAN misplaces the f levels of La, so the transitions from or to them are unreliable.", "The lowest plasmon is taken as the first energy at which ε₁ rises through zero with an ε₂ under 2, or under 5 if that zero is sharp. The strongest peak of energy loss can lie far higher. Over 8 eV ε₁ often grazes zero, so the plasmon can be many eV wide, and another zero could have counted. Its energy hasn't been tested against measurement."], "values": {"unscreened_plasma_energy_of_free_electrons_eV": 4.38, "least_unscreened_plasma_energy_over_polarisations_eV": 3.59, "polarisation_of_plasmon_and_onset": "across c", "lowest_plasmon_eV": 13.23, "interband_onset_eV": null, "reflectance_percent": {"450 nm": 53, "550 nm": 66, "633 nm": 69, "650 nm": 70}, "permittivity_at_633_nm": {"ε1": -14, "ε2": 19}, "interband_ε2": {"0.5 eV": 73, "0.75 eV": 58, "1 eV": 48, "1.25 eV": 41, "1.5 eV": 35, "2 eV": 18, "3 eV": 9.2, "5 eV": 6.1}, "plasmonic_quality_−ε1/ε2_at_633_nm": 0.73, "colour_CIELAB": {"L*": 85, "a*": -3, "b*": 10, "C*": 11}, "sunlight_absorbed_by_an_opaque_piece_percent": 33, "daylight_through_a_10_nm_film_percent": 26, "width_of_hyperbolic_range_eV": 0.0, "absorption_of_a_small_sphere_in_water_um2_per_um3": {"400 to 700 nm": 21, "700 to 1350 nm": 3.4}, "mean_interband_ε2_from_800_to_2500_nm": 50}, "structure": {"cell": {"a": 4.389, "c": 26.34}, "sites": [["La", "3a", 0, 0, 0], ["Mg", "6c", 0, 0, 0.2382], ["Pt", "6c", 0, 0, 0.1358], ["Pt", "6c", 0, 0, 0.4039], ["Al", "3b", 0, 0, 0.5]], "relaxed_in": "r²SCAN", "starting_structure": "a calculated one from the Alexandria database"}, "ground_state": {"method": "r²SCAN", "program": "dft", "energy_above_hull_meV_per_atom": 68, "magnetic_order": "none"}, "notes_on_the_results": {"notes": ["The free electrons' plasma energy is 4.38 eV (4.7 across c and 3.6 along c). The plasmon is given for light polarised across c, where the crystal conducts best. That polarisation's ε₁ first rises through zero at 7.25 eV, but with an ε₂ of 3.2 that is too damped to count as a plasmon. With such a loss a zero counts only if its width is under a fifth of its energy, and this one's width is 3.56 eV. The lowest zero that is sharp, or has little loss, is the plasmon at 13.23 eV.", "For light polarised across c, the ε₂ of the transitions between bands is already over 1 at 0.3 eV, the lowest energy that is looked at, so no onset is given. A clear window, in which it stays under 1 just above the plasmon, is looked for only where the plasmon lies under 5 eV.", "At 633 nm, depending on the polarisation, it reflects 67% across c and 73% along c, a contrast of 5 points by the unrounded values.", "The absorption of a small sphere of it in water has no strong, clear peak between 0.5 and 5 eV, but rises to 74 μm² per μm³ by 5 eV. The sphere's plasmon needs ε₁ near −3.5 and a small ε₂.", "From 0.58 eV to 1.41 eV, ε₁ is negative for one polarisation and positive for another, and that is the widest of several such stretches. But to count as hyperbolic it has to be larger in size than ε₂ in both, and no such range is 0.05 eV wide. Within that stretch it comes nearest at 1.16 eV, where ε is −21 + 45i across c and 9.2 + 45i along c.", "The remaining notes are on the crystal's structure and ground state.", "Spin–orbit coupling takes the ground state's density of states at the Fermi level from 0.40 to 0.49 per eV per atom."]}, "run_times": {"this_property": ["r²SCAN single point with independent-particle optics (8 atoms, 400 k-points, 131 bands, k·p interpolation between the k-points): 49 s on 4 vCPUs (AMD EPYC)."]}}